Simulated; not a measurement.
{"formula": "TaCo2", "space_group": "P6_3/mmc", "property": "magnetocrystalline anisotropy and orbital moments", "method": {"name": "r²SCAN with spin–orbit coupling, in the projected form, by second variation, summed by tetrahedra, without the spins' canting", "program": "dft", "known_error": "On 20 ferromagnetic metals in our tests, given their measured structures and orders, it had the measured easy direction for 16 and the anisotropy constant within a factor of two for 10, but another order can reverse its sign. r²SCAN has no unique form for spins that can tilt. On 60 random magnets with small cells, in the DFT code but with smearing, older PAW data and coarser k-meshes, the spin–orbit part in its multicollinear form, which we trust less, differed from the projected form's by a median of 21%, and had the other sign for 6."}, "notes": ["With so heavy an element, second variation can be a third off a self-consistent result.", "The anisotropy is for 0 K, and includes the dipolar energy. We haven't tested the orbital moments against measurements.", "An element's sites are numbered as they come in the structure.", "The remaining notes are on the crystal's structure and ground state.", "r²SCAN puts the magnetic metals Cr, Fe and Co too low in energy beside many of their compounds, so one that has been made can seem unstable, most of all where that element is among its competing phases.", "r²SCAN can give a metal moments that are too large, or that the real one lacks, and can choose the wrong order."], "caution": "The crystal's structure or ground state is in some doubt; see the notes after the results.", "values": {"anisotropy_constant_MJ_per_m3": -3.1, "anisotropy_energy_meV_per_magnetic_atom": -0.37, "easy_plane_at_right_angles_to": "c", "direction_is_clear_of_the_k_point_error": true, "field_that_turns_it_out_of_the_plane_T": 8.1, "spin_magnetisation_T": 0.97, "orbital_moments_μB": {"spins along c": {"Ta": -0.012, "Co1": 0.142, "Co2": 0.095}, "spins along a": {"Ta": -0.007, "Co1": 0.1, "Co2": 0.123}}}, "structure": {"cell": {"a": 4.784, "c": 7.765}, "sites": [["Ta", "4f", "1/3", "2/3", 0.0585], ["Co", "2a", 0, 0, 0], ["Co", "6h", 0.8298, 0.6596, 0.25]], "relaxed_in": "r²SCAN", "starting_structure": "a calculated one from the Materials Project"}, "ground_state": {"method": "r²SCAN", "program": "dft", "energy_above_hull_meV_per_atom": 38, "magnetic_order": "ferromagnetic", "kind_of_order_is_decided_in_this_method": false}, "notes_on_the_results": {"notes": ["Spin–orbit coupling is added to the collinear state by second variation. In r²SCAN the spin moments within atomic spheres are Ta 0.10, Co1 1.72, Co2 1.62 μB.", "The spins lie in the plane at right angles to c. Along c they cost 0.372 meV per magnetic atom more, so K = −3.10 MJ/m³, to within about 0.50 from the k-points and how they are summed.", "In meV per magnetic atom, the energy along a less that along c is made of −0.252 from spin–orbit coupling in second variation with smearing, −0.120 from removing the smearing and +0.000 from the dipolar fields between the atoms (without a sample's shape). Half the change in each element's spin–orbit energy is Ta −0.152, Co −0.072. That splits what two elements cause together equally between them, and would add up to the first part if second order were exact.", "Orbital moments are means over a site's atoms, projected on orthogonalised (Löwdin) atomic orbitals, in second variation, and positive where parallel to the atom's spin.", "As a magnet it has no easy axis, and so no magnetic hardness.", "The dipolar part is summed over the spin density of the run without spin–orbit coupling. It leaves out each atom's field on itself, taking an atom to be all the points that lie nearest to it.", "In its projected form, r²SCAN sees the spin density only along the direction that is being tested, so a tilt of the spins away from that direction has no exchange field. Symmetry lets the spins cant when they lie along some of these directions. The projected form leaves out the energy of that canting, which can exceed the whole anisotropy, and reverse its sign.", "The finest k-mesh has 8,640 points. The directions' energies are summed on it by tetrahedra, which have no smearing but converge more slowly with the k-mesh. The density, the spin and orbital moments and the elements' shares have a Gaussian smearing of 0.1 eV. The PAW data and the cutoff, of 561 eV, are the defaults of the DFT code.", "The remaining notes are on the crystal's structure and ground state.", "Another structure of this formula, one built by analogy in space group I4/mmm, lies 16 meV per atom below the crystal.", "The magnetic order is undecided, since the lowest states are too close to rank with confidence."]}, "run_times": {"this_property": ["r²SCAN single point (12 atoms, 320 k-points, spin-polarised): 33 s on 4 vCPUs (Intel Xeon).", "NumPy and SciPy, dipolar sum over the spin density: 5 s on 4 vCPUs (Intel Xeon).", "r²SCAN single point with force-theorem magnetic anisotropy, continued from the converged state, 2 runs (12 atoms, 320 k-points, spin-polarised): 4.2 min (2,560-point k-mesh for the non-self-consistent bands) and 11 min (8,640-point k-mesh for the non-self-consistent bands) on 4 vCPUs (Intel Xeon).", "Together these used 64 vCPU-minutes."]}}